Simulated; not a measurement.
{"formula": "YAu3", "space_group": "Pmmn", "property": "surface energy and work function", "of": {"face": "(0 1 0)", "termination": "half a plane of YAu, with Au at 1.50 Å beneath it as cut"}, "method": {"name": "r²SCAN on a slab", "program": "dft", "known_error": "In our r²SCAN tests, work functions were 0.2 eV too low on average and up to 0.7 (37 faces of 16 crystals), and five elements' mean surface energies within 21% of measurement; compounds' are untested."}, "notes": ["The surface stress is rough: in our test on one face of a metal, it went from 0.8 to 1.9 N/m with the mesh and the thickness.", "The cut leaves half of one plane on each side, and a face that ends in a whole plane can have very different values.", "The cut breaks 23.4 Au–Au (2.93 to 3.20 Å) and 23.4 Y–Au (2.99 to 3.10 Å) bonds per nm², for the two new faces together.", "The slab is bare and stoichiometric. A learned potential (PET-OMat) chose its cut and starting positions, from which r²SCAN relaxed it. A reconstruction may have been missed, and no other thickness was tried.", "The values leave out spin–orbit coupling."], "caution": "The crystal's structure or ground state is in some doubt; see the notes after the results.", "structure": {"origin_choice": 2, "cell": {"a": 5.017, "b": 6.195, "c": 5.105}, "sites": [["Y", "2a", 0.25, 0.25, 0.1559], ["Au", "2b", 0.25, 0.75, 0.1688], ["Au", "4e", 0.25, 0.5083, 0.6611]], "relaxed_in": "r²SCAN", "starting_structure": "a calculated one from the Materials Project", "slab": {"atoms": 48, "thickness_A": 18.6, "surface_cell": {"a": 5.02, "b": 10.21, "gamma": 90.0}}}, "values": {"surface_energy_J_per_m2": 1.15, "work_function_eV": 3.43, "tensile_surface_stress_averaged_over_directions_N_per_m": 0.9, "outer_atoms_move_out_from_slab_middle_A": {"Y": -0.25, "Au": -0.15}}, "ground_state": {"method": "r²SCAN", "program": "dft", "energy_above_hull_meV_per_atom": 0, "magnetic_order": "none"}, "notes_on_the_results": {"notes": ["Another cut of this face gives 1.07 J/m².", "The remaining notes are on the crystal's structure and ground state.", "Learned potentials relaxed some other structures of this formula and put them higher, and DFT didn't calculate them, so one may still be lower."]}, "run_times": {"this_property": ["The learned potential PET-OMat, first guess at the structure, which DFT may not use (8 atoms): 13 s on 4 vCPUs (AMD EPYC).", "The learned potential PET-OMat, screening and relaxations of candidate slabs, 3 runs (at most 112 atoms): from 38 s (1 face) to 2.1 min (13 faces) on 16 vCPUs, summing to 4.0 min.", "r²SCAN relaxation in a fixed cell, 4 runs (cell with vacuum): from 36 s (24 atoms, 48 k-points, 4 steps) to 3.2 min (48 atoms, 32 k-points, 4 steps) on 16 vCPUs (AMD EPYC), summing to 6.8 min.", "r²SCAN single point, 7 runs: from 13 s (8 atoms, 1,287 k-points) to 3.4 min (48 atoms, 66 k-points, cell with vacuum) on 16 vCPUs (AMD EPYC), summing to 7.4 min.", "Together these used 4.9 vCPU-hours.", "These runs were for 4 cuts of its faces together."]}}